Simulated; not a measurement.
{"series": "Metals at charge +5 in amorphous LaAlO₃", "what_changes": "the metal", "about": "These values are gathered from the members' own records, and the series may have further members that aren't given here. A pair of members is compared in the methods that have both. The methods disagree on it if two put it in opposite orders, each by more than any stated margin, and it's otherwise too close to tell if one is within that margin. Signs are counted likewise. A percentage is null where the mean size is within the margin. Agreement between methods doesn't show that they're right.", "quantities": [{"quantity": "the barrier to moving 10 Å from the lowest site, in eV", "methods_and_checks": ["Plane-wave PAW DFT, at Γ, as means over one to four periodic amorphous cells. The cells were quenched by a learned potential, or built by bond switching with an assumed chemistry and annealed by one, and then relaxed by DFT. r²SCAN found the structures. The other methods are single points at its lowest sites and its one or two highest tops, and may themselves prefer others. DD-PBE0 is PBE0 with 1/ε∞ of exact exchange. The guest is one added atom, and a charge is the whole cell's. The barriers missed their check, as singly charged ions' barriers in SiO₂ and As₂Se₃ were about a quarter too low, and most other films and charges are unchecked. Cells scatter by about 20%, and barriers over 2.8 eV are usually too high, as lower chains are missed."], "members": [{"member": "Nb", "note": "r²SCAN's cells give 4.36 and 5.28.", "r²SCAN": 4.82, "r²SCAN+rVV10": 4.84, "PBEsol": 4.46, "HSE06": 4.77, "DD-PBE0": 4.85}, {"member": "Ta", "note": "r²SCAN's cells give 3.99 and 5.57. Some have doubts on their state or path.", "r²SCAN": 4.78, "r²SCAN+rVV10": 4.8, "PBEsol": 4.41, "HSE06": 4.75, "DD-PBE0": 4.83}], "agreement": {"margin": 0.15, "all methods": {"on_each_member's_sign": {"agree": 2, "disagree": 0}, "on_each_pair's_order": {"agree": 0, "disagree": 0, "too_close_to_tell": 1}}, "r²SCAN+rVV10 against r²SCAN": {"on_each_member's_sign": {"agree": 2, "disagree": 0}, "on_each_pair's_order": {"agree": 0, "disagree": 0, "too_close_to_tell": 1}, "mean_difference": 0.02, "mean_absolute_difference_as_percent_of_the_mean_size": 0.4, "mean_absolute_difference_in_changes_between_members_as_percent_of_their_mean_size": null}, "PBEsol against r²SCAN": {"on_each_member's_sign": {"agree": 2, "disagree": 0}, "on_each_pair's_order": {"agree": 0, "disagree": 0, "too_close_to_tell": 1}, "mean_difference": -0.365, "mean_absolute_difference_as_percent_of_the_mean_size": 7.6, "mean_absolute_difference_in_changes_between_members_as_percent_of_their_mean_size": null}, "HSE06 against r²SCAN": {"on_each_member's_sign": {"agree": 2, "disagree": 0}, "on_each_pair's_order": {"agree": 0, "disagree": 0, "too_close_to_tell": 1}, "mean_difference": -0.04, "mean_absolute_difference_as_percent_of_the_mean_size": 0.8, "mean_absolute_difference_in_changes_between_members_as_percent_of_their_mean_size": null}, "DD-PBE0 against r²SCAN": {"on_each_member's_sign": {"agree": 2, "disagree": 0}, "on_each_pair's_order": {"agree": 0, "disagree": 0, "too_close_to_tell": 1}, "mean_difference": 0.04, "mean_absolute_difference_as_percent_of_the_mean_size": 0.8, "mean_absolute_difference_in_changes_between_members_as_percent_of_their_mean_size": null}}}]}